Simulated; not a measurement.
{"formula": "Tl5YBr8", "space_group": "P1", "property": "orbital make-up of the electronic states", "method": {"name": "r²SCAN+rVV10, with Löwdin's projections of the states", "program": "our DFT code", "known_error": "In our tests on 61 crystals, our DFT code and VASP agreed within 0.05 eV on a centre and 1 point on a share nine times in ten, but another choice of orbitals often changes a share by 10 to 60% of itself, and typically moves a centre by 0.1 eV, or by 0.3 for an early metal's d and 0.7 for a metal's p."}, "notes": ["Our DFT code projects the states on free atoms' orbitals, made orthogonal by Löwdin's method, and our own script averages over energy, so counts and shares are approximate.", "A shell's centre is the mean energy of the middle 80% of its filled states, over all its element's atoms, and its marks are the means around their 10% and 90% points. Its count includes its share of the bonds, so a formally empty shell has one too.", "Energies are from the valence-band top, and states are counted down to −17 eV. A shell may have gaps between its marks, so its centre is a mean and needn't be a level. Weight in a distant band can pull a mark far out, and the centre too.", "The shares of the highest filled and the lowest empty state are means over any states that are degenerate with them. Those within 0.3 eV can differ, since a flatter band nearby can outweigh that state.", "The rest of the states lies in shells that aren't named, such as most elements' outer s, or in no orbital, as between the atoms. Most metals' empty p shells aren't projected on, so their neighbours' counts and shares take in part of that weight.", "The d shell of Y is wide enough to take in part of the neighbours' states, so its weight in the filled states can be too high.", "These states are calculated without spin–orbit coupling, which would split Br 4p and Tl 6p.", "The remaining notes are on the crystal's structure and ground state.", "The gap of a halide in r²SCAN+rVV10 is typically 25 to 35% too narrow, by our tests.", "With spin–orbit coupling a gap in r²SCAN+rVV10 is usually too narrow, so it needn't be nearer the real one than the gap without."], "structure": {"cell": {"a": 8.168, "b": 8.042, "c": 8.466, "alpha": 108.27, "beta": 106.51, "gamma": 108.71}, "sites": [["Tl", "1a", 0, 0, 0], ["Tl", "1a", 0.1022, 0.233, 0.587], ["Tl", "1a", 0.2495, 0.7524, 0.4972], ["Tl", "1a", 0.4633, 0.8556, 0.0684], ["Tl", "1a", 0.5879, 0.4871, 0.3782], ["Y", "1a", 0.772, 0.3973, 0.9219], ["Br", "1a", 0.1752, 0.4766, 0.0836], ["Br", "1a", 0.3444, 0.0865, 0.3572], ["Br", "1a", 0.395, 0.156, 0.8777], ["Br", "1a", 0.5389, 0.5671, 0.7609], ["Br", "1a", 0.7241, 0.0411, 0.6656], ["Br", "1a", 0.8336, 0.2719, 0.2209], ["Br", "1a", 0.8567, 0.7417, 0.2284], ["Br", "1a", 0.9656, 0.5807, 0.7317]], "relaxed_in": "r²SCAN+rVV10", "starting_structure": "a calculated one from the Alexandria database"}, "values": {"filled_shells": {"Tl 6s": {"electrons_per_atom": 1.9, "centre_eV": -3.65, "lower_mark_eV": -5.1, "upper_mark_eV": -0.5}, "Tl 6p": {"electrons_per_atom": 0.8, "centre_eV": null, "lower_mark_eV": null, "upper_mark_eV": -1.2}, "Y 4d": {"electrons_per_atom": 1.6, "centre_eV": null, "lower_mark_eV": null, "upper_mark_eV": -1.4}, "Br 4p": {"electrons_per_atom": 5.4, "centre_eV": -1.93, "lower_mark_eV": -3.7, "upper_mark_eV": -0.7}}, "shares_within_0.3_eV_of_the_valence_band_top_percent": {"Br 4p": 72, "Tl 6s": 24, "Tl 6p": 2, "Y 4d": 1, "the rest": 1}, "shares_within_0.3_eV_of_the_conduction_band_bottom_percent": {"Tl 6p": 61, "Y 4d": 22, "Br 4p": 6, "Tl 6s": 1, "the rest": 10}, "shares_of_the_highest_filled_state_percent": {"Br 4p": 75, "Tl 6s": 24, "Tl 6p": 1, "the rest": 1}, "shares_of_the_lowest_empty_state_percent": {"Tl 6p": 63, "Y 4d": 20, "Br 4p": 6, "Tl 6s": 2, "the rest": 9}}, "ground_state": {"method": "r²SCAN+rVV10", "program": "our DFT code", "energy_above_hull_meV_per_atom": 36, "magnetic_order": "none"}, "notes_on_the_results": {"notes": ["Part of Tl 6p lies far down, among the s bands, which pull its lower mark down to −14.3 eV, and can pull its centre too, which comes out at −4.35 eV, so neither is given as a value.", "Part of Y 4d lies far down, among the s bands, which pull its lower mark down to −13.1 eV, and can pull its centre too, which comes out at −3.53 eV, so neither is given as a value."]}, "run_times": {"this_property": ["Our DFT code, r²SCAN+rVV10 single point with density of states (14 atoms, 4×4×4 k-mesh, 8×8×8 k-mesh for the density of states): 3.9 min on 16 vCPUs (Intel Xeon)."]}}